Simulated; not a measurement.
{"formula": "GeV4Se4S4", "space_group": "F-43m", "property": "Bader charges", "method": {"name": "r²SCAN, with Bader's analysis of the density", "program": "our DFT code", "known_error": "In our tests on over 100 crystals, our DFT code's and VASP's mean charges of an element differed by 0.01 e in the median, and by about 0.3 e at most, in perchlorates, where our DFT code's match a calculation with all the electrons."}, "notes": ["A Bader charge is not an oxidation state: in a salt it's usually smaller, and in an alloy it also counts how the atoms share the space.", "Our own script averages the atoms' charges, and gives any maximum of the density on a bond between two like atoms of a non-metal or metalloid to those atoms.", "Electrons between the atoms, as in an electride, count as an atom's unless the density has a maximum there.", "The remaining notes are on the crystal's structure and ground state.", "Without a U, r²SCAN can turn an insulating sulfide or selenide with moments into a metal, as r²SCAN did GaV₄S₈ in our tests, though most such metals had no gap in HSE06 either.", "r²SCAN can give a metal moments that are too large, or that the real one lacks, and can choose the wrong order."], "caution": "The crystal's structure or ground state is in some doubt; see the notes after the results.", "structure": {"cell": {"a": 10.05}, "sites": [["Ge", "4a", 0, 0, 0], ["V", "16e", 0.3866, 0.3866, 0.3866], ["Se", "16e", 0.6295, 0.6295, 0.6295], ["S", "16e", 0.1368, 0.1368, 0.1368]], "relaxed_in": "r²SCAN", "starting_structure": "a calculated one from the Open Quantum Materials Database"}, "values": {"mean_charges_e": {"Ge": 1.14, "V": 1.43, "Se": -0.8, "S": -0.91}, "mean_basin_volumes_Å3": {"Ge": 16.3, "V": 10.0, "Se": 26.6, "S": 22.8}}, "ground_state": {"method": "r²SCAN", "program": "our DFT code", "energy_above_hull_meV_per_atom": 74, "magnetic_order": "ferromagnetic"}, "notes_on_the_results": {"notes": ["The remaining notes are on the crystal's structure and ground state.", "A distortion to a lower symmetry strains the crystal by up to 0.8% and shifts atoms by up to 0.06 Å, which is averaged out in the structure that is given."]}, "run_times": {"this_property": ["Our DFT code, r²SCAN single point with Bader charges (13 atoms, 7×7×7 k-mesh, spin-polarised): 29 s on 16 vCPUs (AMD EPYC)."]}}